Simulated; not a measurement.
{"step": "Ru(cymene)(tmm)* → Ru(tmm)* + cymene*", "covered_by": "NH*, 6 in the cell, or 3.8 a nm²", "abbreviations": {"tmm": "trimethylenemethane, C4H6", "cymene": "p-cymene, C10H14"}, "face": "Ru(0001)", "about": "Part of a network of reactions for the thermal atomic layer deposition of Ru on itself. The slab was cut from the crystal at rev-vdW-DF2's lattice (a = 2.711, c = 4.276 Å), and is 6.4 Å thick, with its lowest 50% of atoms held. In rev-vdW-DF2's tests of this slab with Cl, CO and an adatom, a finer k-mesh than the energies' moved an energy of adsorption by up to 0.01 eV (0.5%), a wider cell (where the site was the same) by 0.01 eV (0.6%), and more held layers by 0.07 eV (3.3%), where the percentages are of those energies' mean size.", "method": "Plane-wave PAW DFT in our DFT code. rev-vdW-DF2 made the structures and vibrations, from starts that learned potentials proposed, and r²SCAN+rVV10, optB88-vdW and RPBE are single points on those structures. optB88-vdW is close kin to rev-vdW-DF2, so their agreement shows little. RPBE has no dispersion, so it binds large fragments too weakly, to the slab and to each other. A star marks what is adsorbed. Energies are electronic, with no zero-point energy unless they say so. PET-MAD ran with D3 dispersion. The slab is Ru100, with its lowest 50 atoms held, in a cell of 1.59 nm² by 27.5 Å, with a dipole correction. Its k-mesh is 2×2 shifted for structures and 3×3 shifted for energies, which are extrapolated from a Gaussian smearing of 0.2 eV. Each energy had a search for lower electronic states. rev-vdW-DF2's also tested for a magnet, and the other methods have spin only where it found one. In a bond or a structure the slab's atoms are marked (s) and the layer's (l), and z is from the slab's highest atom under the layer alone. Atoms count as bonded within 1.22 times the sum of their covalent radii plus 0.1 Å, and hollows of different stacking aren't told apart. Wavenumbers are with the slab held still, so by the reduced mass the stretch of a bond to one of its atoms is too low, by up to about half where that atom is much the lighter. The layer is held still too, so the stretch of a heavy atom's bond to one of its light atoms can be several times too low. The layer's copies are spectators, and whatever the equation names is added to them. Every structure has that same count, which stay whole on the slab but are arranged anew, and its energy is taken against the layer alone, as its own search arranged it, which needn't be the lowest way. What is added can squeeze the spectators into the rest of a small cell, which can cost more than on a wide face at this coverage. Only a metal atom that is added, bare or in a complex, may bond to spectators, and not if one of its ligands is their like. Any other bond to one counts as another species, and so as another step. Whether such a layer would form, or last at a process's temperature, isn't tested here. Each reactant and product is at its lowest found, in a cell of its own with the whole layer. But Ru(cymene)(tmm)* was sought by landing the free molecule, so a lower form may lie behind a barrier. A path may pass through such a form, and the values still count from the given one.", "the_layer_alone_in_rev-vdW-DF2": {"copies_by_their_bonds": {"N to 3 Ru": 6}}, "search": "The learned potential PET-MAD began 64 scans, and refined the lowest. DFT tried 4 of its lowest paths, and a lower one may exist. Moves between sites, of the spectators too, are taken to be faster than the step.", "known_errors": ["Against 15 barriers of small molecules on Ru, Rh, Ir and NiAl, derived from measurements (three are those of functionals that match molecular beams, one of them RPBE), the mean absolute error was 0.41 eV (46% of the mean size) in rev-vdW-DF2, 0.50 (55%) in r²SCAN+rVV10, 0.35 (39%) in optB88-vdW and 0.16 (18%) in RPBE. On average rev-vdW-DF2 put the 7 from the gas 0.56 eV (77%) too low, the 5 splittings on the surface 0.29 eV (31%) too low and the 3 recombinations 0.28 eV (22%) too high. In rev-vdW-DF2, 29 differences between them of over 0.2 eV (0.87 on average) were 58% off, and 86% had the right sign. So rev-vdW-DF2 missed our pass mark (0.2 eV and 25%, with differences under 50% off and 85% right in sign). RPBE met it. Trends between faces are barely tested. No measured case had a halogen, a precursor or a large ligand, or was on Mo or a silicide.", "In all 26 whole reactions that were checked against tabulated enthalpies (of metal halides, carbonyls and RuO₄), all four methods put the way from the gaseous precursor to the film too far uphill, by a mean 1.6 to 1.9 eV a molecule (47% to 57% of the mean size). Their spread doesn't show this error, and how it's shared among the steps is unknown.", "That check is of clean faces. Among spectators only two values were checked, water's binding among O on Ru and CO's barrier to burning among O on Rh (with 0.44 of a layer, against the measured 0.5), and the mean absolute error was 0.18 eV (20% of the mean size) in rev-vdW-DF2, 0.33 (37%) in r²SCAN+rVV10, 0.18 (21%) in optB88-vdW and 0.27 (30%) in RPBE. These are too few for a pass.", "A lower arrangement may exist. A fragment that is no step's reactant has seldom had such a start.", "Of 161 random states and tops on covered faces, a search twice as long from another seed found one lower by over 0.1 eV for 29 (18%), by 1.12 eV at most, and only a higher one for 25. It found one for 1 of the 2 that had none.", "In 14 random cases with no spin in the narrower cells, VASP's r²SCAN+rVV10 gave the saddles' heights over their two ends within 0.008 eV of this program's on average (1.0% of their mean size), and 0.04 eV at worst."], "outcome": "On the lowest proposed path DFT couldn't converge this step's saddle, so the barrier is only an estimate, which may be too high or too low. The top is no stationary point: DFT relaxed it with its reacting coordinates held where PET-MAD's path was highest, and with springs on any other bond within the adsorbate that was about to part. Its distances from the slab were held too, as a first relaxation slid away from that point or was otherwise unsound. ", "top_above_the_reactants_eV": {"clean": {"rev-vdW-DF2": 0.88, "r²SCAN+rVV10": 0.87, "optB88-vdW": 0.88, "RPBE": 0.69}}, "top_above_the_free_molecule_eV": {"clean": {"rev-vdW-DF2": -0.92, "r²SCAN+rVV10": -1.41, "optB88-vdW": -0.85, "RPBE": 1.73}}, "in_rev-vdW-DF2": {"apart": {"Ru(cymene)(tmm)*": "C to 1 Ru (×4)"}, "at_the_top": {"bonds_to_the_slab_Å": {"C17–Ru(s)": [2.23], "C19–Ru(s)": [2.31, 2.5], "C21–Ru(s)": [2.12], "C32–Ru(s)": [2.28], "C34–Ru(s)": [2.24]}, "own_bonds_Å": {"Ru1–C2": 2.17, "Ru1–C5": 2.0, "C2–C5": 1.44, "Ru1–C6": 2.1, "C5–C6": 1.46, "Ru1–C9": 2.09, "C5–C9": 1.46, "C12–C16": 1.5, "Ru1–C17": 2.32, "C16–C17": 1.43, "Ru1–H18": 2.01, "C17–C19": 1.47, "C19–C21": 1.47, "C21–C22": 1.53, "C22–C24": 1.54, "C22–C28": 1.52, "C21–C32": 1.47, "C16–C34": 1.43, "C32–C34": 1.46}, "bader_charge_e": -0.51, "bader_charges_e": {"Ru1": 0.46, "C2": -0.14, "C5": -0.08, "C6": -0.12, "C9": -0.12, "C12": 0.01, "C16": -0.03, "C17": -0.23, "C19": -0.2, "C21": -0.09, "C22": 0.08, "C24": 0.01, "C28": 0.01, "C32": -0.15, "C34": -0.11}, "work_function_eV": {"the_layer_alone": 4.18, "with_it": 3.85}, "wavenumbers_cm-1": "14i 20 24 38 47 63 68 75 86 98 110 126 143 188 221 233 263 269 320 334 345 357 363 386 401 422 451 458 468 488 531 551 640 709 715 730 739 740 752 791 832 844 862 868 890 893 900 913 924 931 934 953 965 983 991 993 999 1013 1055 1081 1093 1134 1154 1181 1244 1248 1269 1287 1307 1314 1332 1335 1350 1355 1360 1381 1407 1409 1417 1421 1429 1431 1433 1438 1442 2629 2812 2815 2829 2837 2848 2875 2924 2954 2969 2984 2989 2993 3012 3014 3022 3054 3064 3068 3097", "to_the_nearest_spectators_Å": ["H20–N(l) 2.50", "H14–H(l) 2.54", "H15–N(l) 2.86"]}}, "notes": ["On the clean face, the saddle's mode hardly changes the reacting Ru–C distance, so it's mainly another motion, such as a turn, a slide or an approach to the slab.", "In RPBE the reactant lies above the free molecule at this structure, so barriers and rates from that state mean little there."], "doubts": ["The barrier to getting through the layer from the gas has no estimate here, and may be what limits this step."], "run_times": ["a search for a fragment's layers with the learned potential PET-MAD (162 atoms): 2,599 s on 16 vCPUs (AMD EPYC).", "anneals by molecular dynamics, and relaxations with a learned potential, and not DFT (112 atoms): 93 s on one shared H100.", "relaxations with a learned potential, and not DFT (112 atoms): 1 s on one shared H100.", "rev-vdW-DF2 relaxation of a slab in our DFT code, 4 runs (112 atoms): 84 to 139 s each on 16 vCPUs (AMD EPYC).", "rev-vdW-DF2 single point on a slab in our DFT code, with a search for lower electronic states, 4 runs (112 to 147 atoms): 53 to 1,213 s each on 16 vCPUs (AMD EPYC).", "a search for a fragment's poses with the learned potential PET-MAD (135 atoms): 1,266 s on 16 vCPUs (AMD EPYC).", "a search for a step's saddles with the learned potential PET-MAD, 2 runs (135 to 147 atoms): 8,008 to 8,754 s each on 16 vCPUs (AMD EPYC, Intel Xeon).", "a search for a fragment's poses among spectators with the learned potential PET-MAD (147 atoms): 406 s on 16 vCPUs (AMD EPYC).", "rev-vdW-DF2 search for a saddle and its ends in our DFT code, with the learned potential PET-MAD choosing the steps (147 atoms): 12,583 s on 16 vCPUs (AMD EPYC).", "r²SCAN+rVV10 single point on a slab in our DFT code, with a search for lower electronic states, 2 runs (112 to 147 atoms): 317 to 987 s each on 16 vCPUs (AMD EPYC, Intel Xeon).", "optB88-vdW single point on a slab in our DFT code, with a search for lower electronic states, 2 runs (112 to 147 atoms): 142 to 344 s each on 16 vCPUs (AMD EPYC, Intel Xeon).", "RPBE single point on a slab in our DFT code, with a search for lower electronic states, 2 runs (112 to 147 atoms): 80 to 187 s each on 16 vCPUs (AMD EPYC).", "rev-vdW-DF2 relaxation of a held top in our DFT code, with the learned potential PET-MAD choosing the steps (147 atoms): 592 s on 16 vCPUs (AMD EPYC).", "rev-vdW-DF2 force constants of an adsorbate by finite differences in our DFT code, 6 runs (147 atoms): 1,462 to 2,241 s each on 16 vCPUs (AMD EPYC, Intel Xeon)."]}